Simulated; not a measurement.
{"formula": "Cu3N", "space_group": "Pm-3m", "property": "refractive index and optical absorption", "method": {"name": "r²SCAN by independent particles, moved to HSE06's gap, without excitons, local fields, phonons or spin–orbit coupling", "program": "dft", "known_error": "In our tests on 54 crystals with direct gaps over 1.2 eV, it missed the refractive index measured below the gap by 3% on average, while Abbe numbers were about a quarter too high, and absorption near the edge was often only half the measured."}, "notes": ["The onsets share the error of HSE06's gap. In our tests on 80 compounds of Cu or Ag, HSE06 missed the measured gap by 0.35 eV on average, and was usually too narrow.", "Coordinates of k are in the reciprocal axes of the conventional cell."], "caution": "Some of these results are doubtful; see the notes after them.", "values": {"refractive_index_at_long_wavelengths": 3.18, "electronic_permittivity": 10.1, "refractive_index_at_589_nm": 4.3, "abbe_number": null, "onset_of_direct_absorption_at_1_per_μm_eV": 1.66, "onset_above_band_gap_eV": 0.79, "onset_of_direct_absorption_at_10_per_μm_eV": 1.79, "direct_absorption_at_589_nm_per_μm": 15, "efficiency_of_an_ideal_solar_cell_0.5_μm_thick_by_direct_absorption_percent": 12.4}, "structure": {"cell": {"a": 3.787}, "sites": [["Cu", "3c", 0, 0.5, 0.5], ["N", "1b", 0.5, 0.5, 0.5]], "relaxed_in": "r²SCAN", "starting_structure": "a measured one from the Crystallography Open Database"}, "ground_state": {"method": "r²SCAN", "program": "dft", "energy_above_hull_meV_per_atom": 242, "magnetic_order": "none"}, "notes_on_the_results": {"notes": ["Every transition is moved up by 0.79 eV, which makes the least direct gap 1.60 eV, as in HSE06. The band gap in HSE06 is 0.87 eV, and without phonons nothing is absorbed between the two.", "The transition across r²SCAN's least direct gap, at a point near k = (0.5, 0.5, 0.27), is forbidden or nearly so: its Kane energy 2|p|²/m is under 0.01 eV. The first transition at that point whose mean Kane energy is 1 eV or more lies 0.66 eV higher.", "Up to 9 eV, the mean ε₂, smoothed, has peaks of 16 at 2.4 eV, 11 at 4.4 eV and 5.3 at 6.9 eV.", "Light of 589 nm lies above the direct gap, so the index there is the real part of a complex one, which we haven't tested and which can change fast with the wavelength. The index doesn't rise from 656 nm to 486, where it is 4.06 and 3.29, so it has no Abbe number.", "Sunlight (AM1.5G) offers 52.1 mA/cm² above the band gap of 0.87 eV, of which a film 500 nm thick on a mirror, with no reflection at its front, absorbs 24.1. With only the radiative loss of a perfect absorber with that gap, a film's efficiency would be 12.4%. That counts only direct absorption. With so indirect a gap a real film also absorbs with a phonon's help, as silicon does, and could be far more efficient.", "Spin–orbit coupling, which is left out, narrows the band gap by 0.07 eV, and may move the onsets by as much.", "The remaining notes are on the crystal's structure and ground state.", "Learned potentials relaxed some other structures of this formula and put them higher, and DFT didn't calculate them, so one may still be lower.", "In r²SCAN, a gap as narrow as this crystal's is often half the real one, or less."]}, "run_times": {"this_property": ["HSE06 single point with band energies (4 atoms, 256 k-points, bands at 1 k-point): 12 s on 16 vCPUs (AMD EPYC).", "HSE06 single point (4 atoms, 256 k-points): 4 s on 16 vCPUs (AMD EPYC).", "r²SCAN single point with independent-particle optics, 2 runs (4 atoms, 9×9×9 k-mesh): 4 s (1 k-point for the optics, 6 empty bands) and 25 s (13 empty bands) on 4 vCPUs (Intel Xeon).", "Together these used 6.2 vCPU-minutes."]}}